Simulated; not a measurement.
{"material": "amorphous Hf₀.₈Mg₀.₂O₁.₃₁N₀.₃₃ on GaN", "family": "amorphous insulators on GaN and silicon carbide", "design": {"channel": "GaN", "host": "Hf", "guest": "Mg", "share": 0.2, "nitrogen": 0.2}, "what": "one cell of amorphous Hf₀.₈Mg₀.₂O₁.₃₁N₀.₃₃", "formula": "Hf32Mg8N14O51", "method": "Quenched from the melt with the learned potential PET-MAD, which also gave the vibrations, and relaxed with its cell in r²SCAN (our DFT code). The gap with vibrations is from one snapshot, so its difference from the gap at rest is noisy. A gap is at Γ. It passes over one filled level for every 20 anions, and up to as many empty ones that are spread over fewer than ten atoms. The optical permittivity is from r²SCAN in VASP.", "check_against_measurements": {"summary": "Barriers for holes were compared with 18 photoemission values from three groups, mostly of simple oxides on GaN. A change of insulator within one group's values was 0.63 eV off, against 1.03 eV for predicting no change, but among the metal oxides alone it was hardly better than predicting no change. Barriers for electrons failed the same check (1.6 eV off, no better than no change), and oxynitrides, the interface's own dipole and the other properties are unchecked.", "properties": {"barrier for holes": {"bar": "missed, with an error in a change of 0.63 eV, where 0.5 was allowed and predicting no change gives 1.03", "least_change_taken_as_resolved": "0.65 eV"}}, "failed": {"barrier for electrons": "an error in a change of 1.63 eV, against a bar of 0.50 and 1.60 for predicting no change"}}, "known_limit": "Against 12 measured cases on GaN and SiC, ten of this method's conduction edges were within about 0.8 eV, as often high as low. MgO's was about 3 eV too low, and that of an oxide of Al and Ti 1.5 eV too high. So a change in the barrier for electrons between insulators was no better than predicting none.", "caveats": ["By our own rule, a cell is partly crystallised if its cations' strongest Bragg peak is over half a perfect crystal's. Glassy ones have 0.15 to 0.4 of it, and some lie between.", "The hybrid's gaps of these glasses can miss those of real films by about 2 eV either way. Silica's is 9.9 eV against a measured 8.9 (Afanas'ev and Stesmans, 2000), and MgO's barriers on GaN are 2.3 eV for holes and 0.1 for electrons, against a measured 1.2 and 2.8 (Supardan and colleagues, 2019)."], "quench_ps": 13.8, "partly_crystallised": false, "density_g_cm3": 8.412, "optical_permittivity_zz": 4.646, "gap_ev": {"r2scan": 3.635, "hse06": 4.49, "dielectric_dependent_pbe0": 4.949, "dielectric_dependent_pbe0_with_vibrations": 4.744}, "cations": {"Hf": {"anions_around": 6.0, "median_bond_angstrom": 2.113}, "Mg": {"anions_around": 4.75, "median_bond_angstrom": 2.018}}, "largest_force_left_ev_angstrom": 0.05, "structure_from_learned_potential": {"lattice_angstrom": [[11.091, 0.0, 0.0], [0.0, 11.091, 0.0], [0.0, 0.0, 11.091]], "sites_fractional": [["O", 0.9669, 0.815, 0.6358], ["O", 0.7926, 0.4584, 0.5203], ["O", 0.6283, 0.7876, 0.4254], ["O", 0.3064, 0.3335, 0.2288], ["N", 0.7226, 0.0821, 0.3346], ["O", 0.1541, 0.8475, 0.7975], ["Mg", 0.419, 0.0184, 0.0434], ["Mg", 0.3602, 0.5842, 0.5836], ["Hf", 0.1556, 0.5711, 0.046], ["O", 0.4209, 0.2046, 0.6643], ["Hf", 0.1766, 0.4046, 0.5875], ["O", 0.4994, 0.1116, 0.1654], ["N", 0.2068, 0.1026, 0.721], ["Hf", 0.29, 0.2372, 0.8094], ["Hf", 0.9949, 0.4492, 0.8155], ["O", 0.1525, 0.7187, 0.5239], ["Hf", 0.6836, 0.0929, 0.5254], ["Mg", 0.767, 0.8846, 0.3596], ["O", 0.197, 0.0598, 0.1958], ["O", 0.6534, 0.8054, 0.7196], ["Hf", 0.6635, 0.1805, 0.172], ["Hf", 0.1185, 0.0135, 0.8642], ["Hf", 0.0766, 0.1716, 0.1061], ["O", 0.3273, 0.1418, 0.4223], ["N", 0.131, 0.8124, 0.2949], ["N", 0.3289, 0.4188, 0.7006], ["Hf", 0.9293, 0.562, 0.4803], ["O", 0.837, 0.8565, 0.195], ["O", 0.1622, 0.5165, 0.8697], ["N", 0.0703, 0.4025, 0.1008], ["Hf", 0.8946, 0.426, 0.1447], ["O", 0.6308, 0.2734, 0.5324], ["O", 0.2574, 0.7358, 0.9971], ["O", 0.3564, 0.867, 0.1572], ["Mg", 0.6881, 0.6265, 0.1401], ["N", 0.4179, 0.6186, 0.2583], ["Hf", 0.8126, 0.9245, 0.7162], ["N", 0.5237, 0.4969, 0.5159], ["O", 0.9054, 0.3054, 0.7416], ["Hf", 0.0905, 0.7013, 0.7063], ["N", 0.2343, 0.5021, 0.4444], ["O", 0.1198, 0.3171, 0.7528], ["O", 0.5879, 0.492, 0.0776], ["Hf", 0.0453, 0.8558, 0.4607], ["Hf", 0.016, 0.1857, 0.6628], ["Hf", 0.8538, 0.971, 0.0638], ["Hf", 0.6688, 0.3938, 0.389], ["O", 0.9771, 0.484, 0.3304], ["O", 0.1181, 0.2445, 0.5199], ["O", 0.5016, 0.9266, 0.9077], ["Hf", 0.4198, 0.714, 0.0932], ["O", 0.962, 0.0372, 0.7575], ["Hf", 0.5397, 0.6352, 0.3955], ["Hf", 0.5438, 0.8466, 0.5773], ["O", 0.045, 0.7264, 0.0664], ["O", 0.6741, 0.5564, 0.3061], ["O", 0.7161, 0.6284, 0.9292], ["O", 0.272, 0.9644, 0.9562], ["N", 0.0619, 0.2382, 0.286], ["O", 0.1779, 0.5831, 0.2259], ["O", 0.5453, 0.3179, 0.2704], ["O", 0.461, 0.7006, 0.8953], ["Hf", 0.3548, 0.5439, 0.8486], ["Hf", 0.2498, 0.6777, 0.3646], ["O", 0.5191, 0.0126, 0.5177], ["O", 0.1822, 0.9771, 0.5097], ["O", 0.8103, 0.8595, 0.9109], ["O", 0.2926, 0.6735, 0.7311], ["Mg", 0.8871, 0.6869, 0.9686], ["O", 0.1689, 0.1877, 0.9486], ["Hf", 0.6698, 0.4448, 0.9217], ["Mg", 0.9606, 0.7232, 0.2277], ["N", 0.6998, 0.0685, 0.7233], ["Mg", 0.775, 0.3159, 0.6357], ["O", 0.5936, 0.7662, 0.0903], ["O", 0.6946, 0.0556, 0.0204], ["O", 0.7717, 0.9311, 0.5381], ["O", 0.4388, 0.1756, 0.9029], ["Hf", 0.5094, 0.3701, 0.6566], ["O", 0.9663, 0.6329, 0.8247], ["N", 0.789, 0.3218, 0.2644], ["Hf", 0.1573, 0.1016, 0.3701], ["O", 0.6606, 0.2781, 0.0063], ["Hf", 0.3406, 0.8364, 0.8393], ["O", 0.9085, 0.73, 0.4057], ["O", 0.8581, 0.4297, 0.9538], ["O", 0.9859, 0.0176, 0.3844], ["O", 0.6532, 0.3136, 0.7737], ["O", 0.3934, 0.9029, 0.6764], ["Hf", 0.4366, 0.4509, 0.1743], ["Hf", 0.6162, 0.1485, 0.874], ["Hf", 0.3364, 0.0582, 0.5874], ["Hf", 0.6292, 0.7915, 0.9083], ["O", 0.5254, 0.4875, 0.8078], ["Hf", 0.1722, 0.8723, 0.1161], ["O", 0.8654, 0.19, 0.5306], ["O", 0.4075, 0.7322, 0.4937], ["N", 0.3425, 0.5198, 0.0337], ["O", 0.8896, 0.1426, 0.1385], ["Mg", 0.4102, 0.1989, 0.2831], ["Hf", 0.8854, 0.1754, 0.3415], ["O", 0.8604, 0.6005, 0.136], ["Hf", 0.148, 0.4077, 0.2875], ["N", 0.0353, 0.9898, 0.0312], ["N", 0.0339, 0.5182, 0.6307]]}, "structure_after_r2scan": {"lattice_angstrom": [[11.327, -0.151, -0.046], [-0.151, 11.187, 0.033], [-0.046, 0.033, 10.78]], "sites_fractional": [["O", 0.9661, 0.8017, 0.6508], ["O", 0.7973, 0.4599, 0.5162], ["O", 0.6266, 0.7916, 0.4268], ["O", 0.3016, 0.3305, 0.2245], ["N", 0.7279, 0.081, 0.3292], ["O", 0.1607, 0.8432, 0.7975], ["Mg", 0.4187, 0.0436, 0.0221], ["Mg", 0.3604, 0.5739, 0.5696], ["Hf", 0.1502, 0.5848, 0.0316], ["O", 0.4291, 0.2003, 0.6661], ["Hf", 0.171, 0.4046, 0.5955], ["O", 0.4935, 0.1051, 0.1684], ["N", 0.2154, 0.1025, 0.7204], ["Hf", 0.294, 0.238, 0.8096], ["Hf", 0.9992, 0.4384, 0.8441], ["O", 0.1454, 0.7189, 0.5233], ["Hf", 0.6892, 0.0932, 0.5267], ["Mg", 0.7631, 0.8868, 0.3575], ["O", 0.1934, 0.0565, 0.204], ["O", 0.6478, 0.8122, 0.7183], ["Hf", 0.6559, 0.1774, 0.1738], ["Hf", 0.1268, 0.007, 0.8597], ["Hf", 0.0818, 0.1636, 0.1038], ["O", 0.3242, 0.148, 0.4268], ["N", 0.1104, 0.8132, 0.3001], ["N", 0.3314, 0.4112, 0.6981], ["Hf", 0.935, 0.5624, 0.4788], ["O", 0.8363, 0.8589, 0.1922], ["O", 0.1712, 0.5376, 0.8487], ["N", 0.0585, 0.4187, 0.0573], ["Hf", 0.896, 0.432, 0.1432], ["O", 0.6356, 0.2715, 0.529], ["O", 0.2606, 0.7417, 0.0014], ["O", 0.3269, 0.8139, 0.216], ["Mg", 0.6862, 0.6249, 0.1338], ["N", 0.4228, 0.5966, 0.258], ["Hf", 0.8168, 0.9207, 0.7154], ["N", 0.5251, 0.4929, 0.5103], ["O", 0.9037, 0.3046, 0.7533], ["Hf", 0.0979, 0.6867, 0.7123], ["N", 0.2294, 0.4995, 0.4444], ["O", 0.1185, 0.3127, 0.7656], ["O", 0.5853, 0.488, 0.0747], ["Hf", 0.0385, 0.859, 0.4713], ["Hf", 0.0052, 0.19, 0.6672], ["Hf", 0.8549, 0.9764, 0.062], ["Hf", 0.6704, 0.3953, 0.3847], ["O", 0.9837, 0.4876, 0.3211], ["O", 0.1124, 0.2468, 0.5248], ["O", 0.4984, 0.9264, 0.9112], ["Hf", 0.4141, 0.7041, 0.1024], ["O", 0.9695, 0.0338, 0.7558], ["Hf", 0.5436, 0.6334, 0.392], ["Hf", 0.5343, 0.8447, 0.5746], ["O", 0.0443, 0.7346, 0.0664], ["O", 0.6768, 0.559, 0.3053], ["O", 0.7098, 0.6343, 0.9316], ["O", 0.2748, 0.9602, 0.9678], ["N", 0.0639, 0.2469, 0.2798], ["O", 0.1824, 0.5887, 0.2176], ["O", 0.5443, 0.313, 0.2682], ["O", 0.4612, 0.7015, 0.8953], ["Hf", 0.3606, 0.545, 0.8412], ["Hf", 0.2458, 0.6989, 0.3559], ["O", 0.5256, 0.0114, 0.5173], ["O", 0.1849, 0.9751, 0.509], ["O", 0.8076, 0.8598, 0.9117], ["O", 0.3019, 0.6742, 0.7215], ["Mg", 0.8814, 0.6921, 0.9677], ["O", 0.1848, 0.1808, 0.9542], ["Hf", 0.6662, 0.4459, 0.9193], ["Mg", 0.9527, 0.7279, 0.2297], ["N", 0.7118, 0.0694, 0.7245], ["Mg", 0.7796, 0.323, 0.6353], ["O", 0.5846, 0.7626, 0.0998], ["O", 0.6952, 0.058, 0.0191], ["O", 0.7897, 0.9394, 0.5344], ["O", 0.4446, 0.1779, 0.9033], ["Hf", 0.5113, 0.3671, 0.652], ["O", 0.9754, 0.6197, 0.8463], ["N", 0.7877, 0.3218, 0.2609], ["Hf", 0.1535, 0.1109, 0.3789], ["O", 0.6564, 0.278, 0.0057], ["Hf", 0.342, 0.8338, 0.8418], ["O", 0.9037, 0.7283, 0.4113], ["O", 0.8435, 0.4304, 0.9555], ["O", 0.9885, 0.0259, 0.3934], ["O", 0.6555, 0.3166, 0.7698], ["O", 0.3918, 0.9022, 0.675], ["Hf", 0.4347, 0.4418, 0.1657], ["Hf", 0.6219, 0.1522, 0.8685], ["Hf", 0.34, 0.0568, 0.5884], ["Hf", 0.6242, 0.7948, 0.9127], ["O", 0.5273, 0.4879, 0.8009], ["Hf", 0.1661, 0.8703, 0.1241], ["O", 0.8666, 0.1982, 0.5306], ["O", 0.4072, 0.7275, 0.4861], ["N", 0.3384, 0.5219, 0.0284], ["O", 0.898, 0.1424, 0.1349], ["Mg", 0.4058, 0.1979, 0.2823], ["Hf", 0.8881, 0.1804, 0.3348], ["O", 0.8571, 0.6035, 0.135], ["Hf", 0.1568, 0.4188, 0.2884], ["N", 0.0357, 0.9886, 0.0284], ["N", 0.0328, 0.514, 0.6344]]}, "run_times": ["r²SCAN and HSE06 on the channel's crystal in our DFT code (4 atoms): 11 s on 16 vCPUs (Intel Xeon).", "melt, quench and vibrations of the glass with PET-MAD, 6 runs (105 atoms): 2,338 to 2,415 s each on 4 vCPUs (AMD EPYC).", "r²SCAN relaxation of the glass in our DFT code, 6 runs (105 atoms): 287 to 803 s each on 16 vCPUs (Intel Xeon).", "levels of the glass in our DFT code, once with HSE06 and twice with dielectric-dependent PBE0, 6 runs (105 atoms): 894 to 1,557 s each on 16 vCPUs (Intel Xeon).", "melt and quench of the insulator on the channel with PET-MAD, 10 runs (292 atoms): 609 to 1,694 s each on 16 vCPUs (AMD EPYC, Intel Xeon).", "r²SCAN relaxation of the stack in our DFT code, 10 runs (382 atoms): 491 to 1,454 s each on 16 vCPUs (Intel Xeon)."]}